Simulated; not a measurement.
{"formula": "Cs2TcBrCl5", "space_group": "I4mm", "property": "magnetic ordering temperature, exchange couplings and magnons", "method": {"name": "r²SCAN+rVV10 fit to collinear orders' energies, with a classical Monte Carlo", "program": "The DFT code and UppASD 6.0.2", "known_error": "On insulators in our tests, it came within a quarter of the measured ordering temperature for 8 of 17, and was mostly too high."}, "notes": ["The couplings are from the energies of collinear orders, with the relaxed crystal held. 10 runs were made, in cells of up to 36 atoms. The k-meshes have 12 to 36 points.", "The magnons are from linear spin-wave theory without anisotropy.", "The Curie–Weiss temperature is much rougher than an ordering temperature, and can have the wrong sign where couplings compete.", "A coupling's neighbours are the number of such pairs that an atom of its first site has, on average.", "With the same couplings, quantum spins S would have mean-field and Curie–Weiss temperatures (S + 1)/S times as large as these classical ones.", "The remaining notes are on the crystal's structure and ground state.", "Without a U, the gap in r²SCAN+rVV10 of a compound with moments on an open d shell can be several times too narrow.", "r²SCAN+rVV10 can choose the wrong magnetic order, or give one to a crystal that really has none."], "values": {"neel_temperature_K": 12, "mean_field_temperature_K": 18, "curie_weiss_temperature_K": -34, "model_keeps_the_order": true, "magnon_bandwidth_meV": 4.5, "fastest_magnon_speed_km_per_s": 3.4, "slowest_magnon_speed_km_per_s": 1.6, "mean_spins_with_what_they_induce_μB": {"Tc": 3.0}, "chief_couplings": [{"pair": "Tc–Tc", "distance_Å": 7.22, "neighbours": 8, "spins": "opposed", "J_meV": -0.84}, {"pair": "Tc–Tc", "distance_Å": 7.3, "neighbours": 4, "spins": "parallel", "J_meV": -0.5}]}, "structure": {"cell": {"a": 7.302, "c": 10.1}, "sites": [["Cs", "4b", 0, 0.5, 0], ["Tc", "2a", 0, 0, 0.2505], ["Br", "2a", 0, 0, 0.0011], ["Cl", "2a", 0, 0, 0.4852], ["Cl", "8c", 0.2294, 0.2294, 0.2498]], "relaxed_in": "r²SCAN+rVV10", "starting_structure": "a calculated one from the Alexandria database"}, "ground_state": {"method": "r²SCAN+rVV10", "program": "dft", "energy_above_hull_meV_per_atom": 2, "magnetic_order": "antiferromagnetic"}, "notes_on_the_results": {"notes": ["They are fitted to E = −Σ J e·e over pairs of unit vectors, so a positive J favours parallel spins. There are 2 couplings, out to 7.3 Å, which take in those of longer bonds. The fit misses the energies by 0.01 meV per spin, where those energies span 6.7 meV per spin.", "All of one atom's couplings add up to: Tc +4.70 meV. In such a sum each counts as positive where it favours this order. In the model, parallel spins lie 6.7 meV per spin above this order, with the structure held.", "In the model this order is stable against every small turn, so no spiral, canting or other order lies lower."]}, "run_times": {"this_property": ["r²SCAN+rVV10 single point, 2 runs (18 atoms, 36 k-points, spin-polarised): 50 to 65 s each on 4 vCPUs (Intel Xeon).", "r²SCAN+rVV10 single point, 8 runs (spin-polarised): from 12 s (18 atoms, 24 k-points) to 28 s (36 atoms, 12 k-points) on 16 vCPUs (Intel Xeon), summing to 2.7 min.", "UppASD, classical Heisenberg Monte Carlo temperature scan with the model's ground state and spin waves (2 spins and 12 couplings per cell, supercells of some thousands of spins): 20 s on 16 vCPUs (AMD EPYC).", "Together these used 56 vCPU-minutes."]}}